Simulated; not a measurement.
{"formula": "LaFeP2", "space_group": "P4/nmm", "property": "electric field gradients and quadrupole couplings", "method": {"name": "r²SCAN", "program": "dft", "known_error": "In our tests on 74 crystals, none a known magnet or with a U, 83 quadrupole couplings lay typically 10% from the measured ones, but small ones can be far off, and in four salts with nearly degenerate d orbitals Fe's Mössbauer splittings were mostly 1.6 to 3 times too large."}, "notes": ["The gradients are for atoms at rest. Vzz is the tensor's principal value of largest size. A coupling is the size of eQVzz/h, for the isotope's tabulated quadrupole moment Q (Stone, IAEA, INDC(NDS)-0833, 2021). A site's number counts its element's sites in the structure's order.", "The gradients are those of the magnetic state, whose order, uneven filling of the orbitals or slight distortion can give a site a gradient or an asymmetry that the structure's symmetry forbids. Where it makes a site's atoms differ, the largest is given. An NQR line leaves out the hyperfine field of that order, which would split it.", "The remaining notes are on the crystal's structure and ground state.", "r²SCAN puts the magnetic metals Cr, Fe and Co too low in energy beside many of their compounds, so one that has been made can seem unstable, most of all where that element is among its competing phases.", "In square sheets of Fe in tetrahedra, r²SCAN gives moments that are too large, and often a gap. Real crystals with such sheets are mostly metals, with smaller moments or, as in FeSe and LiFeAs, no magnetic order.", "r²SCAN can give a metal moments that are too large, or that the real one lacks, and can choose the wrong order."], "caution": "Some of these results are doubtful; see the notes after them.", "structure": {"origin_choice": 2, "cell": {"a": 3.805, "c": 10.401}, "sites": [["La", "2c", 0.25, 0.25, 0.2733], ["Fe", "2a", 0.75, 0.25, 0], ["P", "2b", 0.75, 0.25, 0.5], ["P", "2c", 0.25, 0.25, 0.874]], "relaxed_in": "r²SCAN", "starting_structure": "a guess, made by putting other elements into a known structure and scaling its cell"}, "values": {"sites": {"La": {"Vzz_1e21_V_per_m2": -9.47, "asymmetry": 0.03, "Vzz_axis": "along c", "isotope": "139La", "quadrupole_coupling_size_MHz": 47.2, "highest_NQR_line_MHz": 10.1}, "Fe": {"Vzz_1e21_V_per_m2": -0.54, "asymmetry": 0.86}, "P1": {"Vzz_1e21_V_per_m2": -12.7, "asymmetry": 0.04}, "P2": {"Vzz_1e21_V_per_m2": 0.97, "asymmetry": 0.41}}}, "ground_state": {"method": "r²SCAN", "program": "dft", "energy_above_hull_meV_per_atom": 159, "magnetic_order": "antiferromagnetic"}, "notes_on_the_results": {"notes": ["At Fe, P1 and P2, a coarser mesh of k-points may change the gradient by up to a quarter, or by 0.04 × 10²¹ V/m² where it is small.", "Where the asymmetry is near 1, Vzz's sign and axis say little.", "The remaining notes are on the crystal's structure and ground state.", "The crystal's relaxation moved far from the starting structure.", "In its magnetic order, a distortion strains the crystal by up to 1.0%, which is averaged out in the structure that is given."]}, "run_times": {"this_property": ["r²SCAN single point with electric field gradients, 2 runs (16 atoms, spin-polarised): 28 s (320 k-points) and 43 s (675 k-points) on 16 vCPUs (AMD EPYC)."]}}